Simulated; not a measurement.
{"formula": "NbO2", "space_group": "I4_1/a", "property": "point defect", "of": {"defect": "O vacancy", "site": ["O", "16f", 0.125, 0.0129, 0.2573]}, "method": {"name": "r²SCAN supercell at one k-point, searched from several starting structures in PBEsol, corrected for its size, and set against HSE06's band edges, with the energies of the states that are stable or nearly so from a larger supercell of 192 atoms", "program": "VASP 6.6.1, with our DFT code for the band edges and the permittivity, and pydefect 0.10.1 for the correction", "known_error": "Seven anion vacancies' levels were 0.6 eV from measured ones on average; formation energies were 0.5 eV off for Schottky and Frenkel pairs, nearly all in halides, and a like calculation of neutral oxygen vacancies was 0.8 eV off; those tests had no larger supercell."}, "notes": ["O₂ is taken as no richer than at 1000 K and 1 bar, and all else is at 0 K.", "An element's sites are numbered in the order in which the structure lists them."], "caution": "Some of these results are doubtful; see the notes after them.", "structure": {"origin_choice": 2, "cell": {"a": 13.728, "c": 5.99}, "sites": [["Nb", "16f", 0.114, 0.1245, 0.4736], ["Nb", "16f", 0.1251, 0.3845, 0.2205], ["O", "16f", 0.0127, 0.3743, 0.9899], ["O", "16f", 0.0258, 0.3757, 0.5031], ["O", "16f", 0.125, 0.0129, 0.2573], ["O", "16f", 0.125, 0.0239, 0.7486]], "relaxed_in": "r²SCAN", "starting_structure": "a measured one from the Crystallography Open Database"}, "values": {"host_band_gap_eV": 1.5, "stable_charges": [2, 1, 0, -1], "further_charges_may_be_stable": true, "transition_levels": [{"charges": "+2/+1", "above_valence_band_eV": 0.5, "below_conduction_band_eV": 1.0}, {"charges": "+1/0", "above_valence_band_eV": 0.87, "below_conduction_band_eV": 0.63}, {"charges": "0/-1", "above_valence_band_eV": null, "below_conduction_band_eV": null}], "formation_energy_with_fermi_level_at_valence_band_top_eV": {"+2": 0.65, "+1": 1.15, "0": 2.02, "-1": null}, "formation_energy_with_fermi_level_in_mid_gap_eV": 1.9, "growth_for_these_energies": {"favours_the_defect": "most", "chemical_potentials_from_elements_at_0_K_eV": {"O": -3.8}, "in_equilibrium_with": ["solid Nb₂O₃ (structure by analogy)"]}, "opposite_growth": {"chemical_potentials_from_elements_at_0_K_eV": {"O": -3.54}, "in_equilibrium_with": ["solid Nb₁₂O₂₉ from the Materials Project"], "adds_to_formation_energy_eV": 0.26}, "unpaired_electrons": {"+2": 0, "+1": 1, "0": 0, "-1": 1}, "capture_of_a_carrier": {"charge_before": 0, "captures": "hole", "zero_phonon_line_eV": 0.87, "relaxation_energy_eV": 0.24, "mean_phonon_energy_meV": 41, "huang_rhys_factor": 5.9, "classical_barrier_to_nonradiative_capture_eV": 0.4, "emission_peak_if_radiative_eV": 0.62, "emission_width_at_300_K_eV": 0.29}}, "ground_state": {"method": "r²SCAN", "program": "our DFT code", "energy_above_hull_meV_per_atom": 0, "magnetic_order": "none"}, "notes_on_the_results": {"notes": ["The perfect crystal gains by a distortion that a defect or a carrier set off in another calculation, so it is probably unstable at 0 K, and these numbers are for the undistorted form.", "Charges from +2 to −2 were calculated, in a supercell of 96 atoms whose images lie 10.2 Å apart. There, at one mean-value k-point, away from Γ, VASP relaxed 39 defect structures with PBEsol, and then, with r²SCAN, the best at each charge that the defect held. A relaxation stops, often at its first step in the second functional, once it is predicted to gain under 4 meV more in the first or 8 meV in the second, and that gain is counted. One that runs out of steps may have up to 50 meV left. The size correction (after Kumagai and Oba) uses a static permittivity of 22 to 35 by axis. Each of three sites of O had its own search through the charges. The numbers here are for the site O3, on which the defect costs least in r²SCAN, to within 0.1 eV, in mid-gap. Of the four sites that O has, only three were calculated.", "Aligned by the mean electrostatic potential, HSE06's valence-band top lies 0.48 eV below r²SCAN's, and its conduction-band bottom 0.33 eV above r²SCAN's, whose gap is 0.70 eV with the supercell's settings. Unless it is said below, a deep level stays put while those edges move, so its depth changes by that edge's shift.", "With r²SCAN, VASP also relaxed the states that are stable or nearly so in a larger supercell, of 192 atoms whose images lie 13.2 Å apart, and corrected them likewise. That changed their energies by −0.17 eV at +2, −0.14 eV at +1, −0.07 eV at 0, +0.05 eV at −1 and +0.17 eV at −2. The results include those changes, while the structures, the relaxation that follows a capture and any other state's energy are the first cell's. Counting from the valence-band top, the first cell alone gave (+2/+1) at 0.47 eV; (+1/0) at 0.80 eV; (0/−1) at 1.05 eV; (−1/−2) at 1.25 eV. Not all of that is settled. A still larger cell might move (0/−1), (−1/−2) and the formation energy by up to as much again, either way.", "It isn't clear whether one of its orbitals shifts with a band edge from r²SCAN to HSE06, which leaves its acceptor level (between 1.17 and 1.49 eV above the valence-band top) and its level (−1/−2) unsettled.", "At a charge of 0, its 3 nearest Nb (at first 2.01 to 2.06 Å away) move about 0.1 Å inwards. At a charge of −1, with one unpaired electron and 50% of the atoms' spin on two Nb, its 3 nearest Nb (at first 2.01 to 2.06 Å away) move about 0.15 Å inwards. At a charge of +1, with one unpaired electron and 40% of the atoms' spin on one Nb, its 3 nearest Nb (at first 2.01 to 2.06 Å away) move about 0.05 Å inwards. At a charge of +2, its 3 nearest Nb (at first 2.01 to 2.06 Å away) move about 0.05 Å inwards. At a charge of −2, its 3 nearest Nb (at first 2.01 to 2.06 Å away) move about 0.2 Å inwards.", "At a charge of 0 the defect can capture a hole from the valence-band top, which frees 0.87 eV. The atoms then move, by 2.3 amu^½ Å in mass-weighted distance, and give 0.24 eV to phonons, so the emission peaks at 0.62 eV. Of that relaxation, 0.10 eV is the correction for the cell's size, mostly for the ions' polarisation beyond it. The motion and its forces are only those within the cell. By the forces that set off that motion, the phonons' mean energy is 41 meV, and so the Huang–Rhys factor is 5.9. That makes the band 0.24 eV wide at half its height in the cold, and 0.29 eV at 300 K. The two states' parabolas cross 0.40 eV up, which is the classical barrier to capture without light. Any error in HSE06's gap passes into these energies. Stiff modes rule the phonons' mean energy, so the Huang–Rhys factor is a lower bound. The hole is taken from its band's edge, though by this method it first traps itself in this crystal, by 0.35 eV, which would lower the zero-phonon line by as much. In our tests in GaN, this method's emission peaks were 0.15 to 0.9 eV too low.", "The levels on the other sites are only for information, and are from r²SCAN's energies in the first supercell, counted from HSE06's valence-band top. On O4 it costs 0.06 eV more in mid-gap, and has (+2/+1) at 0.67 eV; (+1/0) at 0.84 eV. On O1 it costs 0.07 eV more in mid-gap, and has (+4/+2) at 0.67 eV; (+2/0) unsettled at 0.82 eV. Another site is within 0.1 eV of the cheapest somewhere in the gap, and its donor, acceptor and deepest levels may differ from the reported site's by over 0.25 eV, so the real crystal may have both sites' levels. So a lower state on another site may have been missed.", "The energy at a charge of −2 turns on whether one of its orbitals shifts with a band edge from r²SCAN to HSE06, so neither that nor its levels are settled. A separate search, for the crystal's doping limits, found this defect lower in the first supercell, with a formation energy at the valence-band top of −1.55 eV at a charge of +5, −0.93 eV at +4, −0.05 eV at +3 and 0.62 eV at +2, though perhaps on another site. So a stable charge or a level may be missing or wrong here. Whether a charge more negative than −1 is stable isn't known, since that turns on an energy that this method can't give.", "These numbers aren't settled, and are only for information. With the Fermi level at the valence-band top, the formation energy came out at 3.19 eV at a charge of −1 and 4.57 eV at −2. Counted from the valence-band top, the runs put the level (0/−1) at 1.17 eV and the level (−1/−2) at 1.38 eV.", "Another form of this crystal is 3 meV per atom lower, so this one may be unstable to a distortion that this supercell can't hold.", "The remaining notes are on the crystal's structure and ground state.", "At its size, the gap in r²SCAN is typically 20 to 40% too narrow, by our tests, and can be under half the real one."]}, "run_times": {"this_property": ["Our DFT code, r²SCAN single point (48 atoms, 24 k-points): 17 s on 4 vCPUs (AMD EPYC).", "Our DFT code, HSE06 single point with band energies, 2 runs (48 atoms, 24 k-points): 2.1 min (bands at 1 k-point) and 3.0 min (bands at 2 k-points) on 32 vCPUs (AMD EPYC).", "Our DFT code, r²SCAN single point with band energies (48 atoms, 45 k-points, bands at 4 k-points): 8 s on 16 vCPUs (AMD EPYC).", "Our DFT code, r²SCAN DFPT Γ-point phonons, permittivity and Born charges with their ground state (48 atoms, 81 k-points, 81-point k-mesh for the density and further k-points of its own for the field's response): 5.2 min on 16 vCPUs (AMD EPYC 9R45).", "pydefect, finite-size charge corrections, 50 runs: 1 to 4 s each on 4 vCPUs, summing to 1.9 min.", "Its runs, timed or not, include those on the perfect crystal, and any on an element, but not those behind its hull of competing phases."]}}